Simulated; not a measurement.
{"formula": "Tb2FeC4", "space_group": "Ibam", "property": "thermal expansion", "method": {"name": "the quasi-harmonic approximation to first order (Grüneisen's relation), by finite displacements in r²SCAN", "program": "Our DFT code for the forces and stresses, with our own scripts for the phonons and their sums", "known_error": "In our test of r²SCAN on 24 metals, mostly elements, the mean coefficient near 300 K was typically 10% from the measured one, and nine in ten were within 27%, while along an axis r²SCAN and PBEsol differed by up to 7 × 10⁻⁶/K in seven metals, and by 17 in a layered one."}, "notes": ["The phonons are frozen waves at 3 special wavevectors, in supercells of up to 56 atoms, with the crystal pulled and pushed by up to 0.8%.", "The modes and the stiffness are kept as at 0 K, so above 300 K a real crystal's coefficient usually rises further than these do.", "The full quasi-harmonic approximation, which lets the crystal soften as it swells and here, as a simplification, takes each frequency as a straight line in the strain, is no surer than the first order.", "The middle third of the modes may mix unlike ones, so its mean frequency may be that of none of them.", "The listed modes are at the volume of 0 K, and their Grüneisen parameters are for pressure from all sides. A single mode's is less sure than a group's, above all at a low frequency.", "In a metal the axes are much less sure than their mean.", "Left out are defects, melting and other changes of phase, and any anharmonicity beyond the modes' shift with strain.", "The spins are held in their order of 0 K at every temperature, so the change of volume as that order is lost, as in Invar, is left out too, as is their heat capacity.", "Heat's excitation of an ion's low-lying d or f levels isn't calculated, so where such levels are unequally filled the axes can be far off.", "In our test of r²SCAN on magnetic metals, the mean coefficient was 1% too high for Fe, 18% too high for Co, 19% too low for Ni (against values from memory), and 2.4 times the measured one for Cr, which is near its Néel point.", "A mean coefficient is over the directions, and at one temperature unless a range is named. The bulk moduli are Reuss's bound. Those at 0 and 300 K are the static lattice's at those temperatures' volumes, so they have only the softening that comes from swelling. The modes are grouped by frequency, and their Grüneisen parameters are weighted by heat capacity. Those, the thermal pressures and any compliances are at the volume of 0 K with zero-point motion, and the mean coefficient is the thermal pressure over three times the modulus there.", "Wavevectors q are in the reciprocal axes of the conventional cell.", "Our tests of these vibrations against measurement had no crystal with a partly filled 4f shell in the core.", "The remaining notes are on the crystal's structure and ground state.", "Tb is calculated as trivalent, with its 4f electrons held in the core, so their moment and levels are left out. Its PAW file is pslibrary's, regenerated with an added f projector that was set by agreement with VASP.", "r²SCAN puts the magnetic metals Cr, Fe and Co too low in energy beside many of their compounds, so one that has been made can seem unstable, most of all where that element is among its competing phases."], "caution": "The crystal's structure or ground state is in some doubt; see the notes after the results.", "values": {"mean_linear_expansion_at_300_K_1e-6_per_K": 7.2, "expansion_by_axis_at_300_K_1e-6_per_K": {"a": 1.8, "b": 12.4, "c": 7.5}, "thermal_pressure_by_axis_at_300_K_MPa_per_K": {"a": 2.6, "b": 3.2, "c": 3.5}, "compliances_at_0_K_per_TPa": {"S11": 4.72, "S22": 7.66, "S33": 3.12, "S12": -3.24, "S13": -0.04, "S23": -1.02}, "mean_linear_expansion_by_temperature_1e-6_per_K": {"100 K": 3.3, "200 K": 5.9, "300 K": 7.2, "400 K": 7.9, "500 K": 8.3, "700 K": 8.7, "1000 K": 9.0, "1300 K": 9.1}, "mean_linear_expansion_from_300_to_1000_K_1e-6_per_K": 8.5, "fully_quasi_harmonic_expansion_at_300_K_1e-6_per_K": 7.5, "mean_gruneisen_parameter_at_300_K": 1.37, "mean_frequency_by_third_of_the_modes_cm-1": {"lowest": 118, "middle": 369, "highest": 764}, "gruneisen_parameter_by_third_of_the_modes": {"lowest": 1.4, "middle": 1.6, "highest": 1.0}, "part_of_mean_expansion_by_third_of_the_modes_1e-6_per_K": {"lowest": 3.3, "middle": 2.9, "highest": 1.1}, "thermal_pressure_at_300_K_MPa_per_K": 3.2, "zero_point_swelling_percent_of_volume": 0.69, "volume_at_300_K_Å3_per_atom": 13.13, "density_at_300_K_g_per_cm3": 7.62, "static_bulk_modulus_GPa": 150, "bulk_modulus_at_0_K_GPa": 145, "bulk_modulus_at_300_K_GPa": 143, "heat_capacity_at_constant_pressure_at_300_K_J_per_K_mol_atoms": 18.3, "specific_heat_at_300_K_J_per_g_K": 0.304, "electrons_part_of_heat_capacity_J_per_K_mol_atoms": 0.1, "calculated_wavevectors": [{"at": "q = (1/4, 1/4, 0)", "percent_of_zone": 25.0, "modes_as_cm-1_and_gruneisen_parameter": [[35, 1.6], [40, 0.5], [71, 1.3], [95, 1.8], [96, 1.3], [106, 0.8], [114, 2.5], [123, 1.6], [130, 1.9], [133, 1.3], [136, 0.8], [145, 0.8], [145, 1.3], [159, 1.7], [208, 1.21], [214, 0.25], [293, 0.92], [350, 1.81], [357, 1.58], [365, 4.62], [365, 1.82], [392, 1.93], [393, 1.64], [406, 1.83], [406, 1.89], [409, 1.53], [484, 1.39], [485, 0.36], [502, 1.14], [505, 1.15], [510, 1.18], [516, 0.83], [525, 0.99], [546, 1.32], [559, 1.37], [577, 1.11], [596, 0.65], [631, 1.07], [1259, 0.45], [1277, 0.45], [1285, 0.43], [1320, 0.38]]}, {"at": "q = (1/4, 3/4, 0)", "percent_of_zone": 25.0, "modes_as_cm-1_and_gruneisen_parameter": [[62, 1.1], [69, 0.4], [78, 1.6], [90, 1.8], [93, 0.7], [97, 1.1], [115, 1.8], [122, 1.9], [126, 0.9], [134, 1.2], [137, 1.8], [143, 1.4], [155, 1.0], [170, 1.3], [203, 1.31], [211, 0.1], [296, 0.88], [325, 2.12], [361, 1.44], [378, 1.72], [380, 1.66], [386, 2.31], [389, 2.99], [402, 1.81], [404, 1.91], [419, 1.31], [485, 0.58], [488, 1.3], [498, 1.19], [503, 1.15], [508, 1.16], [517, 0.85], [522, 1.01], [543, 1.25], [561, 1.36], [575, 1.11], [596, 0.68], [636, 1.08], [1264, 0.48], [1277, 0.43], [1291, 0.46], [1317, 0.31]]}, {"at": "q = (1/4, 1/4, 1/2)", "percent_of_zone": 50.0, "modes_as_cm-1_and_gruneisen_parameter": [[83, 0.9], [89, 1.5], [93, 1.4], [101, 1.5], [105, 1.7], [111, 2.0], [114, 1.4], [116, 2.1], [144, 1.5], [146, 1.1], [149, 1.6], [157, 1.4], [166, 1.5], [172, 1.03], [253, 1.04], [256, 0.94], [260, 1.47], [261, 1.53], [363, 1.94], [372, 1.9], [379, 1.9], [388, 1.9], [408, 1.74], [410, 1.76], [445, 1.63], [449, 1.62], [483, 1.2], [484, 1.18], [526, 1.04], [528, 1.04], [551, 1.06], [552, 1.03], [566, 1.0], [570, 1.02], [574, 1.02], [582, 1.05], [615, 0.94], [616, 0.92], [1263, 0.45], [1270, 0.45], [1286, 0.5], [1289, 0.5]]}]}, "structure": {"cell": {"a": 7.459, "b": 9.692, "c": 5.031}, "sites": [["Tb", "8j", 0.1585, 0.3558, 0], ["Fe", "4a", 0, 0, 0.25], ["C", "8j", 0.1649, 0.0777, 0], ["C", "8j", 0.1638, 0.6279, 0]], "relaxed_in": "r²SCAN", "starting_structure": "a calculated one from the Materials Project"}, "ground_state": {"method": "r²SCAN", "program": "our DFT code", "energy_above_hull_meV_per_atom": 2, "magnetic_order_without_4f_moments": "antiferromagnetic"}, "notes_on_the_results": {"notes": ["As a check, a set that samples the zone more coarsely (2 special wavevectors, in supercells of up to 56 atoms) gives a mean coefficient of 7.3 × 10⁻⁶/K and a mean Grüneisen parameter of 1.39, both at 300 K. Along an axis the two sets' coefficients differ by up to 0.5 × 10⁻⁶/K. Both sets were chosen by the learned potential PET-OMat, which gives 8.9 × 10⁻⁶/K for the mean coefficient at 300 K, on a structure that the potential relaxed and DFT didn't.", "In the coarser set of wavevectors, the Grüneisen parameters of the groups of modes differ by up to 0.02, and their mean frequencies by up to 1%.", "No mode at these wavevectors has a negative Grüneisen parameter.", "In DFT the crystal has no imaginary mode at the wavevectors that were calculated for these numbers, near the volume that zero-point motion gives it. The electrons are smeared by 0.25 eV, which can hide an instability that comes from states near the Fermi level. The crystal is stable throughout the zone in the learned potential PET-OMat, on a structure that the potential relaxed and DFT didn't.", "The expansion and the heat capacity lack the part of the 4f electrons that are held in the core.", "A separate calculation of its harmonic spectrum, by frozen waves, found no imaginary mode at its own wavevectors.", "The remaining notes are on the crystal's structure and ground state.", "DFT often gives a metal weak moments, outside its 4f shells, that the real one lacks, so this one's may not be real."]}, "run_times": {"this_property": ["The learned potential PET-OMat, relaxation, and quasi-harmonic phonons in supercells (14-atom unit cell): 93 s on 4 vCPUs (Intel Xeon).", "Our DFT code, r²SCAN single point, 554 runs (spin-polarised): from 15 s (28 atoms, 120 k-points) to 12 min (56 atoms, 50 k-points) on 16 vCPUs, summing to 19 h.", "Together these used 307 vCPU-hours."]}}